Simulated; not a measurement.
{"material": "amorphous Zr₇₂Hf₁₄Al₇Ba₇ oxide", "family": "amorphous high-κ oxides", "design": {"base": "Zr", "second": "Al", "second_percent": 7, "third": "Hf", "third_percent": 14, "fourth": "Ba", "fourth_percent": 7, "nitrogen": 0}, "nominal_atomic_percent": {"Al": 2.42, "Ba": 2.42, "Hf": 4.84, "O": 65.46, "Zr": 24.87}, "method": "One cell of this glass, which learned potentials quenched from the melt and DFT then relaxed. One cell's values scatter about the glass's. Springs kept the hot anions from pairing. So fast a quench leaves more disorder than a real glass has, and the composition may really crystallise or unmix. VASP then calculated the cells in r²SCAN+rVV10 at one k-point, without spin. A cell counts as relaxed if no force is over 0.15 eV/Å. A learned potential proposes how the ions follow a strain or a field, and directions in which it slides are pinned. That can leave one cell's modulus a fifth too high. The moduli are Voigt's averages, an upper bound. Neighbours are counted within 1.32 times the cation's usual distance to its three nearest anions, and their means are over the cations. The mean bond length averages each kind of bond's median. The formation energy is from the elements' crystals and molecules, whose runs had their own cutoff and k-meshes, with no correction. The electrons' responses are plain r²SCAN's. The spectrum is of independent electrons on a finer mesh, with the empty bands raised by HSE06's shift. Tauc's line is fitted where α is 30,000 to 200,000 per cm, and no gap is given where it ends well below the cells' lowest transitions. The index is at 633 nm, from ε∞ in a finite field, with that spectrum's dispersion.", "check_against_measurements": {"summary": "Against measurements on dense films and bulk glasses of oxides and oxynitrides, this method's mean error, and its root-mean-square error in a change, were: density 1% low and 5% (45 cases); Young's modulus 18% low and 21% (29 cases); index 1% high and 3% (34 cases); dielectric constant κ 3% low and 37% (76 cases); Tauc gap 13% low and 23% (31 cases, and 1 with no value). Over amorphous materials of all sorts, they were 1% high and 2% for 50 bond lengths, and 1% high and 13% for 53 coordination numbers. No formation energy or thermal conductivity was compared.", "properties": {"density": {"bar": "met", "least_change_taken_as_resolved": "12%"}, "Young's modulus": {"bar": "missed, with an error in a change of 21% (23% among films), against a bar of 11% and 64% for predicting no change", "least_change_taken_as_resolved": "26%"}, "refractive index": {"bar": "missed, with an error in a change of 4.1% among films, against a bar of 3.5% and 19% for predicting no change", "least_change_taken_as_resolved": "7%"}, "dielectric constant κ": {"bar": "missed, with an error in a change of 37% (45% among films), against a bar of 15% and 90% for predicting no change", "least_change_taken_as_resolved": "57%"}, "Tauc gap": {"bar": "missed, with an error in a change of 23%, against a bar of 9% and 39% for predicting no change", "least_change_taken_as_resolved": "26%"}, "mean bond length": {"bar": "missed, with an error in a change of 2.7% among films, against a bar of 2% and 22% for predicting no change", "least_change_taken_as_resolved": "4%"}, "mean coordination number": {"bar": "missed, with an error in a change of 13% (15% among films), against a bar of 10% and 69% for predicting no change", "least_change_taken_as_resolved": "17%"}}}, "known_limit": "In the comparison with measurements, five of nine films with much La or Zr had a calculated κ of 1.6 to 1.8 times the measured one, though two of LaLuO₃ had a third too little. So a rise in κ that comes from adding either may not be real.", "atoms_in_the_cell": {"Al": 2, "Ba": 3, "Hf": 5, "O": 66, "Zr": 25}, "density_g_per_cm3": 5.904, "youngs_modulus_gpa": 131.091, "mean_coordination": 6.543, "mean_bond_length_angstrom": 2.193, "formation_energy_ev_per_atom": -3.634, "static_dielectric_constant": 22.44, "refractive_index": 2.103, "tauc_gap_ev": 5.221, "bulk_modulus_gpa": 121.5, "shear_modulus_gpa": 49.649, "electronic_dielectric_constant": 4.282, "hse06_gap_between_levels_at_gamma_ev": 4.839, "failures": [], "structure_from_the_learned_potential": {"cubic_cell_side_angstrom": 10.987, "positions_angstrom": {"Al": [[6.559, 8.707, 9.959], [2.404, 10.354, 1.527]], "Ba": [[2.204, 9.146, 6.47], [4.486, 5.699, 5.276], [4.641, 5.729, 1.055]], "Hf": [[2.265, 1.521, 7.302], [5.47, 0.623, 8.692], [0.269, 1.116, 4.674], [0.024, 10.932, 9.562], [10.987, 2.012, 1.511]], "O": [[7.633, 0.343, 9.072], [10.075, 1.503, 8.602], [8.0, 8.198, 7.253], [5.7, 0.806, 10.775], [8.376, 2.916, 7.352], [0.831, 2.636, 3.492], [1.367, 9.9, 0.086], [4.06, 10.004, 2.054], [6.86, 4.839, 10.962], [0.807, 1.532, 10.711], [0.016, 6.135, 10.08], [6.343, 7.716, 4.828], [8.053, 7.679, 10.033], [1.168, 0.386, 2.384], [0.25, 5.762, 3.257], [5.286, 7.553, 10.311], [4.6, 7.859, 6.933], [3.67, 1.887, 9.028], [8.561, 4.128, 3.482], [1.549, 10.982, 8.333], [9.809, 0.149, 0.452], [9.81, 0.976, 2.902], [1.417, 3.237, 8.703], [0.544, 2.263, 6.385], [3.024, 4.972, 3.312], [7.808, 10.037, 5.214], [10.773, 9.965, 4.445], [9.006, 5.202, 8.536], [10.563, 7.571, 6.827], [6.696, 7.626, 2.298], [5.731, 5.282, 8.432], [6.041, 2.656, 8.504], [2.095, 0.573, 5.458], [3.871, 2.802, 6.428], [10.38, 8.044, 1.178], [8.728, 6.082, 1.726], [10.644, 8.781, 9.423], [6.671, 1.887, 4.729], [2.471, 7.297, 9.342], [4.861, 9.957, 5.057], [3.143, 0.796, 0.696], [5.772, 9.496, 8.608], [3.976, 7.45, 3.217], [9.856, 3.683, 1.192], [8.125, 2.695, 10.507], [7.229, 1.818, 1.864], [3.349, 4.436, 9.968], [8.697, 9.582, 2.604], [4.099, 2.976, 1.288], [1.69, 6.951, 5.083], [7.188, 9.665, 0.303], [9.21, 1.412, 5.299], [1.645, 6.439, 1.083], [1.586, 8.861, 2.441], [6.983, 5.074, 5.426], [3.263, 5.455, 7.607], [0.533, 5.253, 7.337], [9.909, 4.261, 5.748], [6.456, 0.357, 6.846], [9.276, 7.092, 4.604], [9.931, 10.297, 7.153], [4.014, 0.278, 7.2], [4.058, 1.684, 3.591], [6.23, 10.764, 2.919], [1.493, 3.506, 1.199], [6.322, 4.89, 2.682]], "Zr": [[7.411, 4.098, 9.195], [2.041, 6.971, 3.089], [2.63, 2.5, 10.707], [1.669, 5.32, 8.955], [5.369, 8.902, 3.301], [4.96, 0.971, 1.709], [7.958, 0.496, 3.689], [10.681, 9.892, 2.307], [4.345, 3.735, 8.226], [9.411, 7.233, 8.578], [7.518, 6.161, 3.736], [10.87, 6.018, 5.399], [1.033, 7.962, 10.748], [8.584, 0.772, 7.294], [8.291, 8.131, 1.167], [7.728, 3.856, 1.523], [9.435, 8.922, 5.706], [2.744, 3.138, 2.875], [10.675, 5.536, 1.379], [10.427, 3.455, 7.601], [4.837, 1.019, 5.405], [6.241, 9.106, 6.488], [8.043, 3.427, 5.257], [7.824, 0.757, 0.037], [4.439, 6.931, 8.635]]}}, "structure_relaxed_by_dft": {"cubic_cell_side_angstrom": 10.971, "positions_angstrom": {"Al": [[6.538, 8.72, 9.961], [2.42, 10.325, 1.419]], "Ba": [[2.217, 9.14, 6.481], [4.486, 5.718, 5.281], [4.634, 5.722, 1.058]], "Hf": [[2.266, 1.547, 7.277], [5.449, 0.638, 8.681], [0.27, 1.106, 4.682], [0.041, 10.883, 9.507], [0.001, 1.944, 1.481]], "O": [[7.621, 0.331, 9.054], [10.063, 1.505, 8.573], [7.987, 8.198, 7.257], [5.695, 0.822, 10.756], [8.348, 2.907, 7.349], [0.854, 2.574, 3.464], [1.482, 9.907, 10.881], [4.072, 9.979, 1.988], [6.838, 4.847, 10.944], [0.814, 1.525, 10.651], [10.97, 6.14, 10.099], [6.358, 7.727, 4.818], [8.018, 7.678, 10.02], [1.165, 0.321, 2.308], [0.23, 5.739, 3.259], [5.275, 7.564, 10.325], [4.598, 7.85, 6.929], [3.661, 1.896, 9.002], [8.547, 4.138, 3.483], [1.546, 0.005, 8.265], [9.816, 0.161, 0.453], [9.825, 0.935, 2.916], [1.427, 3.239, 8.686], [0.541, 2.261, 6.366], [3.0, 4.977, 3.319], [7.821, 10.057, 5.249], [10.8, 9.913, 4.462], [9.012, 5.181, 8.537], [10.543, 7.551, 6.841], [6.671, 7.589, 2.291], [5.718, 5.294, 8.415], [6.021, 2.661, 8.496], [2.11, 0.579, 5.432], [3.873, 2.81, 6.402], [10.33, 8.071, 1.189], [8.732, 6.041, 1.696], [10.625, 8.755, 9.449], [6.658, 1.909, 4.74], [2.463, 7.289, 9.376], [4.83, 9.919, 5.063], [3.14, 0.838, 0.706], [5.742, 9.496, 8.61], [3.95, 7.458, 3.242], [9.817, 3.604, 1.217], [8.086, 2.702, 10.495], [7.249, 1.79, 1.876], [3.339, 4.444, 9.954], [8.646, 9.568, 2.629], [4.098, 3.003, 1.277], [1.677, 6.962, 5.066], [7.173, 9.667, 0.328], [9.192, 1.421, 5.282], [1.652, 6.344, 1.085], [1.597, 8.78, 2.19], [6.989, 5.098, 5.448], [3.251, 5.475, 7.609], [0.544, 5.247, 7.331], [9.895, 4.246, 5.75], [6.428, 0.367, 6.84], [9.266, 7.089, 4.605], [9.932, 10.278, 7.183], [4.003, 0.288, 7.184], [4.053, 1.689, 3.572], [6.178, 10.783, 2.986], [1.457, 3.498, 1.188], [6.298, 4.875, 2.704]], "Zr": [[7.386, 4.102, 9.169], [2.033, 6.931, 3.074], [2.61, 2.516, 10.669], [1.656, 5.338, 8.96], [5.358, 8.895, 3.287], [4.953, 0.978, 1.704], [7.944, 0.505, 3.687], [10.643, 9.853, 2.355], [4.328, 3.75, 8.204], [9.419, 7.218, 8.605], [7.514, 6.156, 3.739], [10.856, 6.0, 5.399], [1.045, 7.965, 10.83], [8.553, 0.766, 7.271], [8.265, 8.098, 1.164], [7.704, 3.852, 1.52], [9.417, 8.892, 5.732], [2.747, 3.135, 2.856], [10.684, 5.431, 1.369], [10.408, 3.442, 7.607], [4.829, 1.01, 5.383], [6.228, 9.097, 6.488], [8.026, 3.434, 5.261], [7.825, 0.757, 0.028], [4.418, 6.948, 8.651]]}}, "run_times": ["melt and quench on the learned potential PET-MAD-S 1.6 (with VASP's single points, to correct its pressure), 6 runs (99 to 101 atoms): 5,591 to 9,181 s each on 4 vCPUs (AMD EPYC).", "r²SCAN+rVV10 relaxation in VASP, 6 runs (99 to 101 atoms): 296 to 1,004 s each on 16 vCPUs (AMD EPYC, Intel Xeon).", "r²SCAN response to a field in VASP, 4 runs (99 to 101 atoms): 1,235 to 3,524 s each on 16 vCPUs (AMD EPYC, Intel Xeon).", "r²SCAN+rVV10 force constants in VASP, 4 runs (99 to 101 atoms): 612 to 1,666 s each on 16 vCPUs (AMD EPYC).", "r²SCAN+rVV10 elastic constants in VASP, 6 runs (99 to 101 atoms): 899 to 2,814 s each on 16 vCPUs (AMD EPYC, Intel Xeon).", "HSE06 levels in VASP, 4 runs (99 to 101 atoms): 208 to 420 s each on 16 vCPUs (AMD EPYC, Intel Xeon).", "r²SCAN optical spectrum in VASP, 4 runs (99 to 101 atoms): 786 to 1,373 s each on 16 vCPUs (AMD EPYC).", "r²SCAN response to a field in VASP (again, by damped steps, as the Born charges had missed their sum rule) (101 atoms): 3,836 s on 16 vCPUs (AMD EPYC)."]}